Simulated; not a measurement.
{"formula": "C8H4F3N", "space_group": "P2_1/c", "property": "point defect", "of": {"defect": "F vacancy", "site": ["F", "4e", 0.1957, 0.6113, 0.2517]}, "method": {"name": "HSE06 supercell at one k-point, with the atoms held where r²SCAN+rVV10 left them after a search in PBEsol, and corrected for its size", "program": "VASP 6.6.1, with our DFT code for the band gap and the permittivities, and pydefect 0.10.1 for the correction", "known_error": "Seven anion vacancies' levels were 0.5 eV from measured ones on average."}, "notes": ["The remaining notes are on the crystal's structure and ground state.", "In a crystal of molecules, the gap in r²SCAN+rVV10 was typically 35 to 45% narrower than by G₀W₀ in our tests."], "caution": "Some of these results are doubtful; see the notes after them.", "values": {"host_band_gap_eV": 4.77, "stable_charges": [1, 0, -1], "transition_levels": [{"charges": "+1/0", "above_valence_band_eV": 1.39, "below_conduction_band_eV": 3.37}, {"charges": "0/-1", "above_valence_band_eV": 4.31, "below_conduction_band_eV": 0.46}]}, "structure": {"cell": {"a": 7.926, "b": 5.893, "c": 15.403, "beta": 109.05}, "sites": [["C", "4e", 0.1589, 0.2392, 0.071], ["C", "4e", 0.1654, 0.1869, 0.4162], ["C", "4e", 0.2034, 0.1166, 0.5075], ["C", "4e", 0.2115, 0.0487, 0.3549], ["C", "4e", 0.2838, 0.5937, 0.037], ["C", "4e", 0.2931, 0.6593, 0.8847], ["C", "4e", 0.3274, 0.7315, 0.9747], ["C", "4e", 0.3415, 0.6936, 0.317], ["H", "4e", 0.0982, 0.1528, 0.894], ["H", "4e", 0.1837, 0.1012, 0.2842], ["H", "4e", 0.3106, 0.6482, 0.1074], ["H", "4e", 0.3877, 0.6049, 0.4966], ["N", "4e", 0.1241, 0.1209, 0.1226], ["F", "4e", 0.1957, 0.6113, 0.2517], ["F", "4e", 0.4359, 0.6915, 0.7728], ["F", "4e", 0.4404, 0.5131, 0.3572]], "relaxed_in": "r²SCAN+rVV10", "starting_structure": "a measured one from the Crystallography Open Database"}, "ground_state": {"method": "r²SCAN+rVV10", "program": "our DFT code", "energy_above_hull_meV_per_atom": 314, "magnetic_order": "none"}, "notes_on_the_results": {"notes": ["Charges from +3 to −1 were calculated, in a supercell of 128 atoms whose images lie 9.9 Å apart. There, at one mean-value k-point, away from Γ, VASP relaxed ten defect structures with PBEsol, and then, with r²SCAN+rVV10, the best at each charge that the defect held. A relaxation stops, often at its first step in the second functional, once it is predicted to gain under 4 meV more in the first or 8 meV in the second, and that gain is counted. One that runs out of steps may have up to 50 meV left. The size correction (after Kumagai and Oba) uses a static permittivity of 2.7 to 3.2 by axis. Of three sites it is on the one that is lowest at a charge of +1, by 0.02 and 0.04 eV in PBEsol. Its other charges were started only there, and on another site its levels may differ.", "VASP then ran HSE06 on three of the defect's structures and on the perfect cell, with the atoms held. Those are the states that were stable in r²SCAN or might become so, and the hybrid hasn't tested any other charge. The valence-band top is the perfect cell's highest level, moved by r²SCAN's step from its k-point to the true top, and the gap of 4.8 eV is HSE06's by our DFT code.", "As the Fermi level rises through the gap, the defect's charge goes from +1 to 0, then −1. (+1/0) lies 1.39 eV above the valence-band top and 3.37 eV below the conduction-band bottom. (0/−1) lies 4.31 eV above the valence-band top and 0.46 eV below the conduction-band bottom.", "Counting from the valence-band top, the study from r²SCAN+rVV10's energies, in the same gap, has (+1/0) at 1.34 eV; (0/−1) at 4.23 eV. Not all of that study's levels are settled.", "At a charge of +1, its nearest C (at first 1.35 Å away) moves about 0.2 Å outwards. At a charge of 0, with one unpaired electron and 42% of the atoms' spin on two C, its nearest C (at first 1.35 Å away) moves about 0.15 Å outwards. At a charge of −1, its nearest C (at first 1.35 Å away) moves about 0.1 Å outwards.", "HSE06 often makes so wide a gap too narrow, by a few tenths of an eV or, in the widest, by over 2 eV, so levels may lie further from one edge or both than is given, and one just inside the true gap may be missed.", "The remaining notes are on the crystal's structure and ground state.", "Its volume ends 7% smaller than in the measured structure from which it began. The calculation leaves out thermal and zero-point expansion."]}, "run_times": {"this_property": ["Our DFT code, r²SCAN single point, 2 runs (64 atoms): 9 s (18 k-points) and 19 s (60 k-points) on 16 vCPUs (AMD EPYC).", "Our DFT code, r²SCAN single point with band energies, 4 runs (64 atoms): from 13 s (32 k-points, bands at 4 k-points) to 37 s (18 k-points, bands at 89 k-points) on 16 vCPUs (AMD EPYC), summing to 1.7 min.", "Our DFT code, HSE06 single point with band energies (64 atoms, 8 k-points, bands at 2 k-points): 3.9 min on 16 vCPUs (AMD EPYC).", "Our DFT code, r²SCAN DFPT Γ-point phonons, permittivity and Born charges with their ground state (64 atoms, 18 k-points, further k-points of its own for the field's response): 2.9 min on 16 vCPUs (AMD EPYC).", "pydefect, finite-size charge corrections, 11 runs: 2 to 5 s each on 4 vCPUs (AMD EPYC), summing to 32 s.", "Its runs, timed or not, include those on the perfect crystal, and the semilocal search for the defect's structures."]}}